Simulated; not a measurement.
{"formula": "Ti4GeC3", "space_group": "P6_3/mmc", "property": "orbital make-up of the electronic states", "method": {"name": "r²SCAN, with Löwdin's projections of the states", "program": "our DFT code", "known_error": "In our tests on 61 crystals, our DFT code and VASP agreed within 0.05 eV on a centre and 1 point on a share nine times in ten, but another choice of orbitals often changes a share by 10 to 60% of itself, and typically moves a centre by 0.1 eV, or by 0.3 for an early metal's d and 0.7 for a metal's p."}, "notes": ["Our DFT code projects the states on free atoms' orbitals, made orthogonal by Löwdin's method, and our own script averages over energy, so counts and shares are approximate.", "A shell's centre is the mean energy of the middle 80% of its filled states, over all its element's atoms, and its marks are the means around their 10% and 90% points. Its count includes its share of the bonds, so a formally empty shell has one too.", "Energies are from the Fermi level, and states are counted down to −17 eV. A shell may have gaps between its marks, so its centre is a mean and needn't be a level. Weight in a distant band can pull a mark far out, and the centre too.", "Densities of states are of both spins, and are converged to about 5%, except beside narrow peaks and in dips. Those at the Fermi level are averaged over about 0.1 eV, so beside a steep edge they take in its tail.", "The rest of the states lies in shells that aren't named, such as most elements' outer s, or in no orbital, as between the atoms. Most metals' empty p shells aren't projected on, so their neighbours' counts and shares take in part of that weight."], "values": {"filled_shells": {"Ti 3d": {"electrons_per_atom": 2.8, "centre_eV": -3.1, "lower_mark_eV": null, "upper_mark_eV": -0.9}, "Ge 4s": {"electrons_per_atom": 1.5, "centre_eV": -8.78, "lower_mark_eV": -11.1, "upper_mark_eV": -4.7}, "Ge 4p": {"electrons_per_atom": 2.9, "centre_eV": -3.24, "lower_mark_eV": null, "upper_mark_eV": -1.4}, "C 2p": {"electrons_per_atom": 3.4, "centre_eV": -3.49, "lower_mark_eV": -5.1, "upper_mark_eV": -2.1}}, "states_at_the_fermi_level_per_eV_per_atom": 0.3, "mean_states_per_eV_per_atom_in_ranges_from_the_fermi_level": {"−1.5 to 0 eV": 0.2, "−0.3 to 0 eV": 0.25, "0 to 0.3 eV": 0.32, "0 to 1.5 eV": 0.48}, "shares_at_the_fermi_level_percent": {"Ti 3d": 85, "C 2p": 6, "Ge 4p": 5, "the rest": 4}, "states_at_the_fermi_level_per_eV_per_atom_of_its_element": {"Ti 3d": 0.52, "Ge 4s": 0.01, "Ge 4p": 0.13, "C 2p": 0.05}}, "structure": {"cell": {"a": 3.088, "c": 22.748}, "sites": [["Ti", "4e", 0, 0, 0.1583], ["Ti", "4f", "1/3", "2/3", 0.0527], ["Ge", "2c", "1/3", "2/3", 0.25], ["C", "2a", 0, 0, 0], ["C", "4f", "1/3", "2/3", 0.6114]], "relaxed_in": "r²SCAN", "starting_structure": "a calculated one from the Materials Cloud three-dimensional crystals database, as copied in the data set Massive Atomic Diversity"}, "ground_state": {"method": "r²SCAN", "program": "our DFT code", "energy_above_hull_meV_per_atom": 0, "magnetic_order": "none"}, "notes_on_the_results": {"notes": ["Part of Ti 3d lies far down, among the s bands, which pull its lower mark down to −7.9 eV, so that isn't given as a value.", "Part of Ge 4p lies far down, among the s bands, which pull its lower mark down to −7.4 eV, so that isn't given as a value.", "Within 1.5 eV of the Fermi level the density of states, per eV and atom and averaged over about 0.1 eV, is highest (0.70) at the upper end of that range. Within 1.5 eV of the Fermi level it is lowest (0.13) at −0.50 eV."]}, "run_times": {"this_property": ["Our DFT code, r²SCAN single point with density of states (16 atoms, 507 k-points, 1,728-point k-mesh for the density of states): 21 s on 16 vCPUs (AMD EPYC)."]}}